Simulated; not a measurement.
{"formula": "Li3NiCoMnO6", "space_group": "C2", "property": "relaxed structure and formation energy", "method": {"name": "r²SCAN+U (U = 2.4 eV on Ni, 2.3 eV on Co and 1.7 eV on Mn)", "program": "dft", "known_error": "On oxides and halides with a U in our tests, it missed measured formation enthalpies by 0.03 eV per atom and volumes by 1% on average. Its competing phases and elements may have used any of our builds. Put on one zero, their energies agreed within 0.13 meV per atom in nine of ten, but about one magnetic run in fifty ended in another state."}, "notes": ["A learned potential took the relaxation's first steps, and DFT finished it. No distortion of lower symmetry was looked for, except any that an order of spins or orbitals brings, so the crystal may be unstable against one.", "The hull is built from a list of measured and predicted phases of these elements, in the same method. Most of those were relaxed by a learned potential and then loosely by DFT, which in a few left the potential's cell as it was.", "The energies of the metals with a U, and of O₂, F₂ and Cl₂, each have a shift that is fitted to measured formation enthalpies.", "A label such as Li1 counts that element's sites, in the structure's order.", "The formation energy is relative to bcc Li, Ni's fitted energy, Co's fitted energy, Mn's fitted energy and O₂'s fitted energy.", "Our list of phases has no other structure of this formula, so none was compared.", "The relaxed crystal is itself among the listed phases, one from the Materials Project.", "Its gap is called direct or indirect in the zone of the magnetic cell, which is twice as large as the crystal's primitive cell and folds its bands.", "In our tests on oxides, the gap in r²SCAN with a U missed measured ones by 0.5 eV on average, and was about as often too wide as too narrow.", "r²SCAN+U can choose the wrong magnetic order, or give one to a crystal that really has none."], "structure": {"cell": {"a": 4.962, "b": 8.574, "c": 5.014, "beta": 109.4}, "sites": [["Li", "2a", 0, 0, 0], ["Li", "2a", 0, 0.3328, 0], ["Li", "2a", 0, 0.6704, 0], ["Ni", "2b", 0, 0.1669, 0.5], ["Co", "2b", 0, 0.8336, 0.5], ["Mn", "2b", 0, 0.5, 0.5], ["O", "4c", 0.2223, 0.6654, 0.7264], ["O", "4c", 0.247, 0.4911, 0.2774], ["O", "4c", 0.2498, 0.3442, 0.7246]], "relaxed_in": "r²SCAN+U (U = 2.4 eV on Ni, 2.3 eV on Co and 1.7 eV on Mn)", "before_relaxation": {"source": "a calculated one from the Materials Project", "space_group": "C2", "cell": {"a": 5.041, "b": 8.854, "c": 5.12, "beta": 108.85}, "sites": [["Li", "2a", 0, 0, 0], ["Li", "2a", 0, 0.3322, 0], ["Li", "2a", 0, 0.6652, 0], ["Ni", "2b", 0, 0.1656, 0.5], ["Co", "2b", 0, 0.8304, 0.5], ["Mn", "2b", 0, 0.4996, 0.5], ["O", "4c", 0.2273, 0.658, 0.7309], ["O", "4c", 0.2406, 0.496, 0.2742], ["O", "4c", 0.2451, 0.3435, 0.7255]]}}, "values": {"formation_energy_eV_per_atom": -1.859, "energy_above_hull_meV_per_atom": 12, "band_gap_eV": 2.15, "gap_is_direct": false, "least_direct_gap_eV": 2.27, "density_g_per_cm3": 4.78, "volume_Å3_per_atom": 8.38, "magnetic_order": "antiferromagnetic", "kind_of_order_is_decided_in_this_method": true, "net_moment_μB_per_formula_unit": 0.0, "dimensions_of_bonding": 3, "is_polar": true, "nearest_neighbours_Å": {"Mn–O": 1.91, "Co–O": 1.93, "Li–O": 2.02, "Ni–O": 2.04}, "neighbours": {"Li1, Li2 and Li3": "6 O at 2.02 to 2.16 Å [LiO₆ octahedron, angles 82 to 97°]", "Ni": "6 O (2 at 2.04, 2 at 2.05 and 2 at 2.06 Å) [NiO₆ octahedron, angles 84 to 96°]", "Co": "6 O (2 at 1.93 and 4 at 1.94 Å) [CoO₆ octahedron, angles 83 to 93°]", "Mn": "6 O (4 at 1.91 and 2 at 1.92 Å) [MnO₆ octahedron, angles 84 to 93°]", "O1, O2 and O3": "1 Mn at 1.91 to 1.92 Å, 1 Co at 1.93 to 1.94 Å, 3 Li at 2.02 to 2.16 Å and 1 Ni at 2.04 to 2.06 Å"}, "shortest_distances_of_other_pairs_Å": {"Li–Li": 2.83, "Ni–Mn": 2.86, "Ni–Co": 2.86, "Co–Mn": 2.86, "Li–Co": 2.87, "Li–Ni": 2.88, "Li–Mn": 2.88}, "lowest_mixture_of_other_formulas": [{"formula": "Li2MnO3", "space_group": "C2/m", "share_of_atoms": 0.5, "formation_energy_eV_per_atom": -2.198, "structure_is_from": "the Materials Project"}, {"formula": "LiCoO2", "space_group": "R-3m", "share_of_atoms": 0.333, "formation_energy_eV_per_atom": -1.699, "structure_is_from": "the Materials Project"}, {"formula": "NiO", "space_group": "Fm-3m", "share_of_atoms": 0.167, "formation_energy_eV_per_atom": -1.234, "structure_is_from": "the Materials Project"}], "energy_above_that_mixture_meV_per_atom": 12}, "measured": ["Measured on Li3MnNiCoO6 (R-3m): density 4.7 g/cm³."], "notes_on_the_results": {"notes": ["Through its 6 O, each Li shares edges with 6 Li, 2 Ni, 2 Co and 2 Mn, and corners with 2 Ni, 2 Co and 2 Mn. Through its 6 O, Ni shares edges with 6 Li, 3 Co and 3 Mn, and corners with 6 Li. Through its 6 O, Co shares edges with 6 Li, 3 Ni and 3 Mn, and corners with 6 Li. Through its 6 O, Mn shares edges with 6 Li, 3 Ni and 3 Co, and corners with 6 Li.", "Occupations of the d shells' natural orbitals, out of 1 for each spin, with U = 2.3 eV on Co and 1.7 eV on Mn and 2.4 eV on Ni: Ni, majority 1.00 × 4, 0.99 and minority 0.99 × 3, 0.17, 0.16; Co, majority 1.00 × 2, 0.99, 0.33 × 2 and minority 1.00 × 2, 0.99, 0.33, 0.32; Mn, majority 1.00 × 3, 0.50, 0.49 and minority 0.32 × 2, 0.12 × 3."]}, "run_times": {"relaxation_and_ground_state": ["r²SCAN+U single point, 3 runs (12 atoms, spin-polarised): from 19 s (84 k-points) to 24 s (100 k-points) on 4 vCPUs (AMD EPYC), summing to 63 s.", "r²SCAN+U single point, 2 runs (12 atoms, 448 k-points, spin-polarised): 19 to 66 s each on 16 vCPUs.", "r²SCAN+U search for the lowest filling of the orbitals, 2 runs (12 atoms, 3×3×3 k-mesh, spin-polarised, light settings): 2.7 to 3.6 min each on 4 vCPUs (AMD EPYC).", "r²SCAN+U relaxation, 2 runs (12 atoms, 100 k-points, spin-polarised, 5 steps): 14 to 49 s each on 16 vCPUs.", "r²SCAN+U single point, 13 runs (light settings): from 12 s (12 atoms, 100 k-points) to 93 s (24 atoms, 48 k-points, spin-polarised) on 4 vCPUs (Intel Xeon), summing to 7.8 min.", "r²SCAN+U single point, 11 runs (spin-polarised): from 15 s (12 atoms, 294 k-points, light settings) to 97 s (24 atoms, 224 k-points) on 16 vCPUs (Intel Xeon), summing to 6.8 min.", "r²SCAN+U relaxation (24 atoms, 48 k-points, spin-polarised, 6 steps): 73 s on 16 vCPUs (Intel Xeon).", "r²SCAN+U single point with band energies, 3 runs (24 atoms, 224 k-points, spin-polarised): from 40 s (bands at 10 k-points) to 88 s (bands at 124 k-points) on 16 vCPUs (Intel Xeon), summing to 3.1 min.", "Together these used 4.6 vCPU-hours."]}}